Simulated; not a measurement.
{"material": "amorphous Al₂Hf₂O₇ on monolayer MoS₂", "family": "amorphous insulators on monolayer channels", "design": {"channel": "MoS2", "host": "Hf", "guest": "Al", "share": 0.5, "nitrogen": 0}, "what": "one periodic stack of amorphous Al₂Hf₂O₇ and monolayer MoS₂, with two interfaces", "formula": "Al22Hf22Mo12H8O81S24", "method": "A stack is periodic, with one perfect trigonal prismatic sheet of 12 formula units between the two faces of a film of the insulator. The film was melted and quenched alone by the learned potential PET-MAD, with every mass set to 25 u, and four hydrogens on each face, which extra anions balance (two H₂O in an oxide). Restraints kept it within 21 Å, the anions apart, and each hydrogen on an anion near its face. That potential, with D3's dispersion, laid the sheet on the film and set the stack's height. Then r²SCAN+rVV10 relaxed its atoms for up to about eight steps at Γ, and r²SCAN at one other k-point lined up the sheet and the film's middle by the potentials at their atoms. The insulator's edges are medians over 6 cells of the glass alone, which PET-MAD quenched and r²SCAN relaxed. They are from PBE0 with 1/ε∞ of exact exchange, in one snapshot of PET-MAD's zero-point and 300 K vibrations. The sheet is cut from the 2H crystal, as r²SCAN+rVV10 relaxes that. Its edges are the free sheet's in HSE06, each moved as spin–orbit coupling moves r²SCAN's. The code is our DFT code, but for the crystal, the spin–orbit shifts and the glass's ε∞, which are VASP's.", "check_against_measurements": {"summary": "This method failed its check, against 20 barriers for holes by photoemission on MoS₂ and WS₂ of one or more layers. A change of insulator was 1.31 eV off (root mean square), where 0.5 was allowed and predicting no change gives 1.28. The values were 1.0 eV off, and the worst, one each of TiO₂ and ZnO, 2.5 eV. Three changes of channel on silica were 0.95 eV off, against 0.57. Six conduction edges by internal photoemission were from 0.4 eV too low to 1.4 eV too high. These figures are from before hydrogen was tethered to the anions in the melt. The channel's gap, which the barrier for electrons subtracts, is unchecked, as are the density, the permittivity and the bonds.", "properties": {}}, "caveats": ["The barriers rest on the dipoles of the film's faces, which the potential and the assumed amount of hydrogen set, and the standard errors leave that out. The potential feels no long-range field, and nothing keeps a film unpolarised. So a stack's barriers are for the film's middle, between faces whose own can differ by 2 eV. An insulator that is grown on a sheet may meet it quite differently, and its screening of the sheet's gap isn't included.", "A stack has a gap if r²SCAN gives it over 0.3 eV at its one k-point. The others are averaged in, and the mean is unsound if they are the majority.", "By our own rule, a cell is partly crystallised if its cations' strongest Bragg peak is over half a perfect crystal's. Glassy ones have 0.15 to 0.4 of it, and some lie between.", "The hybrid's gaps of these glasses can miss those of real films by about 2 eV either way. Silica's is 9.9 eV against a measured 8.9 (Afanas'ev and Stesmans, 2000).", "The quick quench leaves defects in some films, such as molecules of water, or silicon with under four anions."], "against_photoemission": "This very pair wasn't compared. In the check's Al₀.₅₇Hf₀.₄₃O₁.₇₂ on multilayer MoS₂, the barrier for holes is 0.18 eV below one group's measured value. This design may miss by another amount.", "this_stack": {"electron_barrier_ev": 2.704, "hole_barrier_ev": 1.85, "r2scan_gap_at_one_k_point_ev": 2.122}, "mean_of_all_stacks": {"electron_barrier_ev": 2.344, "hole_barrier_ev": 2.21, "percent_with_a_gap": 100.0}, "partly_crystallised": false, "strongest_bragg_peak_of_the_cations": 0.268, "closest_pair_across_without_hydrogen": {"atoms": "S–O", "angstrom": 3.11}, "hydrogens_on_no_anion": 0, "oxygens_with_two_or_more_hydrogens": 2, "quench_ps": 14.4, "structure_from_learned_potential": {"lattice_angstrom": [[11.0, 0.0, 0.0], [-5.5, 9.526, 0.0], [0.0, 0.0, 26.176]], "sites_fractional": [["Mo", 0.1435, 0.6592, 0.0585], ["S", 0.8082, 0.3251, 0.9994], ["S", 0.8098, 0.3267, 0.1181], ["Mo", 0.3086, 0.9913, 0.0586], ["S", 0.9766, 0.6593, 0.9993], ["S", 0.9765, 0.6594, 0.1179], ["Mo", 0.1435, 0.1596, 0.0587], ["S", 0.8092, 0.8255, 0.999], ["S", 0.8085, 0.8252, 0.1179], ["Mo", 0.3096, 0.4926, 0.0585], ["S", 0.9762, 0.1594, 0.9993], ["S", 0.9756, 0.1594, 0.1171], ["Mo", 0.4754, 0.8246, 0.0586], ["S", 0.1432, 0.4929, 0.999], ["S", 0.1432, 0.4931, 0.1178], ["Mo", 0.476, 0.3267, 0.0585], ["S", 0.142, 0.9926, 0.9997], ["S", 0.1425, 0.9925, 0.1183], ["Mo", 0.6424, 0.659, 0.0584], ["S", 0.3096, 0.3261, 0.9992], ["S", 0.3099, 0.327, 0.118], ["Mo", 0.8088, 0.9912, 0.0583], ["S", 0.4758, 0.659, 0.999], ["S", 0.4761, 0.6589, 0.118], ["Mo", 0.6428, 0.1592, 0.0587], ["S", 0.3096, 0.8256, 0.9991], ["S", 0.3093, 0.8253, 0.1179], ["Mo", 0.809, 0.4922, 0.0586], ["S", 0.4757, 0.159, 0.9994], ["S", 0.4753, 0.1595, 0.1174], ["Mo", 0.9754, 0.8257, 0.0587], ["S", 0.6427, 0.4924, 0.9992], ["S", 0.6427, 0.4932, 0.1179], ["Mo", 0.9761, 0.3268, 0.0583], ["S", 0.6423, 0.992, 0.9994], ["S", 0.6425, 0.9917, 0.1175], ["Al", 0.4115, 0.8681, 0.758], ["Hf", 0.7024, 0.1756, 0.384], ["O", 0.2634, 0.9922, 0.8966], ["Hf", 0.0586, 0.7513, 0.7244], ["O", 0.1828, 0.6965, 0.8661], ["O", 0.7223, 0.0491, 0.3264], ["Al", 0.1806, 0.6007, 0.8127], ["Al", 0.6726, 0.6942, 0.5809], ["O", 0.7614, 0.1269, 0.2282], ["O", 0.0633, 0.1683, 0.3205], ["Hf", 0.1852, 0.4103, 0.6701], ["O", 0.2519, 0.259, 0.6811], ["Al", 0.6515, 0.9769, 0.5838], ["O", 0.3698, 0.0438, 0.3168], ["O", 0.2675, 0.4211, 0.3207], ["O", 0.3144, 0.6369, 0.6681], ["Hf", 0.0072, 0.254, 0.5548], ["O", 0.8294, 0.8982, 0.3442], ["O", 0.5256, 0.9817, 0.3872], ["O", 0.01, 0.3699, 0.4966], ["O", 0.2782, 0.7412, 0.5554], ["O", 0.3281, 0.2518, 0.2549], ["Hf", 0.0503, 0.088, 0.6869], ["O", 0.362, 0.2335, 0.5953], ["O", 0.0095, 0.7768, 0.5408], ["O", 0.7609, 0.2488, 0.7124], ["O", 0.8534, 0.6377, 0.7163], ["O", 0.2742, 0.9753, 0.6107], ["Hf", 0.3706, 0.4038, 0.5614], ["O", 0.4543, 0.6143, 0.3995], ["O", 0.7404, 0.9363, 0.4303], ["O", 0.1577, 0.1937, 0.5321], ["O", 0.5619, 0.3998, 0.729], ["O", 0.5981, 0.2084, 0.5531], ["O", 0.2917, 0.8576, 0.7101], ["O", 0.5913, 0.6635, 0.6978], ["Al", 0.1985, 0.2805, 0.2755], ["O", 0.7662, 0.4655, 0.5223], ["O", 0.0518, 0.2346, 0.2341], ["O", 0.4532, 0.1322, 0.6944], ["Hf", 0.474, 0.2347, 0.292], ["O", 0.7721, 0.328, 0.8019], ["O", 0.5169, 0.4201, 0.335], ["O", 0.6645, 0.3749, 0.6335], ["O", 0.8762, 0.323, 0.5935], ["Hf", 0.6822, 0.5464, 0.6755], ["O", 0.9074, 0.7883, 0.423], ["O", 0.0325, 0.654, 0.4648], ["Hf", 0.8773, 0.0661, 0.28], ["Al", 0.4492, 0.5363, 0.3366], ["O", 0.5376, 0.5305, 0.602], ["Hf", 0.5933, 0.2797, 0.4808], ["Hf", 0.1234, 0.2978, 0.3836], ["O", 0.1324, 0.9718, 0.7135], ["O", 0.4147, 0.5701, 0.5057], ["O", 0.0617, 0.5934, 0.7627], ["O", 0.4924, 0.9597, 0.614], ["O", 0.6456, 0.5313, 0.4344], ["Al", 0.699, 0.0069, 0.4849], ["Al", 0.7661, 0.7615, 0.2948], ["O", 0.355, 0.1962, 0.7742], ["Al", 0.7492, 0.3661, 0.5781], ["O", 0.0779, 0.7347, 0.6456], ["Hf", 0.4725, 0.1403, 0.6197], ["Al", 0.3724, 0.3301, 0.7337], ["Al", 0.3995, 0.7239, 0.5125], ["O", 0.0122, 0.4243, 0.6824], ["O", 0.1844, 0.8803, 0.7911], ["Hf", 0.6075, 0.8542, 0.3632], ["Hf", 0.2502, 0.1369, 0.458], ["O", 0.1529, 0.497, 0.4008], ["O", 0.5394, 0.852, 0.7254], ["Hf", 0.8277, 0.6516, 0.4855], ["O", 0.6637, 0.2932, 0.3349], ["O", 0.1711, 0.924, 0.4374], ["O", 0.8289, 0.8918, 0.2473], ["O", 0.4501, 0.3539, 0.4984], ["Al", 0.8679, 0.249, 0.6567], ["O", 0.3189, 0.7491, 0.4585], ["Hf", 0.6949, 0.8809, 0.6815], ["Al", 0.0522, 0.755, 0.4036], ["O", 0.0261, 0.2369, 0.7305], ["Al", 0.2908, 0.6717, 0.3958], ["Al", 0.2982, 0.029, 0.7459], ["O", 0.5856, 0.6991, 0.3098], ["O", 0.912, 0.4163, 0.8909], ["O", 0.6455, 0.8222, 0.6069], ["O", 0.0128, 0.2153, 0.6338], ["O", 0.8691, 0.9379, 0.7137], ["O", 0.5586, 0.8839, 0.5222], ["O", 0.9184, 0.2668, 0.3915], ["O", 0.6695, 0.1388, 0.4623], ["Al", 0.3649, 0.9096, 0.3511], ["Al", 0.4273, 0.6513, 0.7234], ["O", 0.0852, 0.4181, 0.8182], ["Hf", 0.5957, 0.2347, 0.7512], ["O", 0.752, 0.3658, 0.4257], ["O", 0.4015, 0.7645, 0.3409], ["O", 0.4699, 0.0364, 0.7815], ["Al", 0.8992, 0.9402, 0.4078], ["Al", 0.9903, 0.8029, 0.6071], ["O", 0.9332, 0.5781, 0.3804], ["O", 0.2659, 0.0331, 0.5203], ["O", 0.2022, 0.7716, 0.3723], ["Al", 0.2019, 0.0794, 0.5765], ["O", 0.2109, 0.4212, 0.5908], ["O", 0.3334, 0.4685, 0.7341], ["Hf", 0.9691, 0.4506, 0.4359], ["O", 0.8105, 0.0749, 0.5395], ["O", 0.3477, 0.6956, 0.7816], ["O", 0.0558, 0.1, 0.4212], ["O", 0.2938, 0.3375, 0.4249], ["O", 0.7947, 0.6279, 0.3085], ["Al", 0.4593, 0.4927, 0.4503], ["Hf", 0.2939, 0.801, 0.633], ["O", 0.5892, 0.2247, 0.2344], ["O", 0.4372, 0.1756, 0.432], ["O", 0.7442, 0.0651, 0.6433], ["Hf", 0.9571, 0.3678, 0.7585], ["Hf", 0.7234, 0.4903, 0.3644], ["O", 0.0426, 0.9855, 0.6135], ["Al", 0.208, 0.8581, 0.8544], ["Hf", 0.1928, 0.8255, 0.503], ["O", 0.7282, 0.7278, 0.5187], ["O", 0.8086, 0.6988, 0.6188], ["H", 0.554, 0.2155, 0.1999], ["H", 0.05, 0.2478, 0.1977], ["H", 0.6963, 0.1668, 0.2347], ["H", 0.7383, 0.0869, 0.194], ["H", 0.2848, 0.0821, 0.8832], ["H", 0.796, 0.3615, 0.8374], ["H", 0.9806, 0.4035, 0.8705], ["H", 0.9657, 0.5145, 0.8998]]}, "structure_after_r2scan": {"lattice_angstrom": [[11.0, 0.0, 0.0], [-5.5, 9.526, 0.0], [0.0, 0.0, 26.176]], "sites_fractional": [["Mo", 0.1025, 0.6438, 0.0573], ["S", 0.768, 0.3097, 0.9976], ["S", 0.7701, 0.3114, 0.117], ["Mo", 0.2686, 0.9768, 0.0576], ["S", 0.9359, 0.6441, 0.9977], ["S", 0.9357, 0.6436, 0.117], ["Mo", 0.1028, 0.1436, 0.0574], ["S", 0.7691, 0.8102, 0.9976], ["S", 0.7687, 0.81, 0.1171], ["Mo", 0.2689, 0.477, 0.0573], ["S", 0.9359, 0.1435, 0.9975], ["S", 0.9361, 0.144, 0.1164], ["Mo", 0.435, 0.8099, 0.0575], ["S", 0.1028, 0.4773, 0.9975], ["S", 0.1021, 0.4767, 0.1169], ["Mo", 0.436, 0.3109, 0.0576], ["S", 0.1022, 0.9768, 0.998], ["S", 0.102, 0.977, 0.1174], ["Mo", 0.6023, 0.6438, 0.0574], ["S", 0.2694, 0.3103, 0.9977], ["S", 0.269, 0.3106, 0.1171], ["Mo", 0.7689, 0.9765, 0.0572], ["S", 0.4354, 0.6439, 0.9977], ["S", 0.4354, 0.6433, 0.1171], ["Mo", 0.6028, 0.1442, 0.0577], ["S", 0.2691, 0.8109, 0.9978], ["S", 0.2684, 0.8099, 0.1172], ["Mo", 0.769, 0.4769, 0.0572], ["S", 0.4358, 0.1439, 0.9981], ["S", 0.4356, 0.144, 0.1171], ["Mo", 0.9356, 0.8105, 0.0576], ["S", 0.6022, 0.4769, 0.9977], ["S", 0.6029, 0.4776, 0.1172], ["Mo", 0.9356, 0.3108, 0.0569], ["S", 0.602, 0.977, 0.9979], ["S", 0.6024, 0.9767, 0.117], ["Al", 0.4238, 0.8726, 0.7586], ["Hf", 0.7134, 0.1788, 0.384], ["O", 0.2602, 0.9941, 0.8972], ["Hf", 0.0705, 0.7574, 0.7245], ["O", 0.1902, 0.7022, 0.866], ["O", 0.7342, 0.0525, 0.3267], ["Al", 0.1901, 0.6055, 0.813], ["Al", 0.6846, 0.6983, 0.5813], ["O", 0.7668, 0.1236, 0.2269], ["O", 0.0739, 0.1706, 0.3208], ["Hf", 0.1976, 0.4161, 0.6706], ["O", 0.2633, 0.2641, 0.6819], ["Al", 0.6639, 0.9811, 0.5847], ["O", 0.3817, 0.0479, 0.3183], ["O", 0.2782, 0.4247, 0.3209], ["O", 0.3274, 0.6423, 0.6686], ["Hf", 0.0202, 0.2591, 0.5557], ["O", 0.8402, 0.9008, 0.3444], ["O", 0.5378, 0.9835, 0.3876], ["O", 0.0202, 0.372, 0.4968], ["O", 0.2912, 0.7451, 0.5558], ["O", 0.3372, 0.2532, 0.2561], ["Hf", 0.0612, 0.0927, 0.687], ["O", 0.3742, 0.2384, 0.5956], ["O", 0.0221, 0.7814, 0.5409], ["O", 0.771, 0.2539, 0.7129], ["O", 0.8656, 0.6438, 0.7164], ["O", 0.2871, 0.9799, 0.6101], ["Hf", 0.3829, 0.408, 0.5614], ["O", 0.4654, 0.6175, 0.3998], ["O", 0.7524, 0.9395, 0.4308], ["O", 0.1696, 0.198, 0.5323], ["O", 0.5731, 0.4047, 0.729], ["O", 0.6114, 0.2137, 0.5533], ["O", 0.3053, 0.8638, 0.7103], ["O", 0.6025, 0.6669, 0.6979], ["Al", 0.208, 0.2835, 0.276], ["O", 0.7798, 0.4698, 0.5219], ["O", 0.0606, 0.2396, 0.235], ["O", 0.4649, 0.1372, 0.6943], ["Hf", 0.4843, 0.2374, 0.2928], ["O", 0.7813, 0.3352, 0.8026], ["O", 0.5269, 0.4227, 0.3356], ["O", 0.6767, 0.3792, 0.6335], ["O", 0.8885, 0.3277, 0.5941], ["Hf", 0.6943, 0.5508, 0.6756], ["O", 0.92, 0.7926, 0.4234], ["O", 0.0464, 0.658, 0.4653], ["Hf", 0.8878, 0.0685, 0.2803], ["Al", 0.4599, 0.5394, 0.337], ["O", 0.5497, 0.5344, 0.6021], ["Hf", 0.6059, 0.2838, 0.4808], ["Hf", 0.1342, 0.3013, 0.3841], ["O", 0.1452, 0.9775, 0.7131], ["O", 0.4268, 0.5738, 0.5059], ["O", 0.0735, 0.599, 0.7626], ["O", 0.5051, 0.9643, 0.6149], ["O", 0.6565, 0.534, 0.4347], ["Al", 0.712, 0.0108, 0.4856], ["Al", 0.7767, 0.7641, 0.2949], ["O", 0.368, 0.2011, 0.7742], ["Al", 0.7623, 0.3714, 0.5782], ["O", 0.0905, 0.7404, 0.6458], ["Hf", 0.4852, 0.1457, 0.6197], ["Al", 0.3841, 0.3351, 0.7342], ["Al", 0.4119, 0.728, 0.5127], ["O", 0.0242, 0.4291, 0.6829], ["O", 0.194, 0.8857, 0.791], ["Hf", 0.6184, 0.8567, 0.364], ["Hf", 0.2628, 0.14, 0.4576], ["O", 0.1639, 0.4996, 0.4017], ["O", 0.552, 0.8562, 0.7268], ["Hf", 0.8413, 0.6573, 0.4861], ["O", 0.6758, 0.2972, 0.3342], ["O", 0.1841, 0.9275, 0.4376], ["O", 0.8394, 0.8954, 0.2474], ["O", 0.4622, 0.3573, 0.4985], ["Al", 0.8793, 0.2537, 0.6575], ["O", 0.3325, 0.7533, 0.4585], ["Hf", 0.7059, 0.8846, 0.6821], ["Al", 0.0645, 0.7582, 0.4042], ["O", 0.0354, 0.2404, 0.7314], ["Al", 0.3027, 0.6739, 0.3961], ["Al", 0.3104, 0.034, 0.7455], ["O", 0.5965, 0.7022, 0.3102], ["O", 0.9228, 0.4439, 0.8929], ["O", 0.6573, 0.8258, 0.6075], ["O", 0.0243, 0.22, 0.6345], ["O", 0.8809, 0.9401, 0.713], ["O", 0.5709, 0.8883, 0.5228], ["O", 0.9292, 0.2706, 0.3914], ["O", 0.6825, 0.1422, 0.4624], ["Al", 0.3759, 0.912, 0.352], ["Al", 0.4397, 0.6563, 0.724], ["O", 0.0925, 0.4234, 0.8195], ["Hf", 0.605, 0.2391, 0.7519], ["O", 0.762, 0.3679, 0.4253], ["O", 0.4131, 0.7676, 0.3409], ["O", 0.4804, 0.0406, 0.782], ["Al", 0.9108, 0.9436, 0.4079], ["Al", 0.0025, 0.8078, 0.6071], ["O", 0.943, 0.5817, 0.3815], ["O", 0.279, 0.0385, 0.5201], ["O", 0.2133, 0.773, 0.3728], ["Al", 0.2148, 0.0844, 0.5764], ["O", 0.2234, 0.4257, 0.5912], ["O", 0.3455, 0.4737, 0.7348], ["Hf", 0.9796, 0.4538, 0.4364], ["O", 0.8228, 0.0789, 0.5404], ["O", 0.3577, 0.6997, 0.7822], ["O", 0.0673, 0.1033, 0.4209], ["O", 0.3063, 0.3415, 0.4247], ["O", 0.8045, 0.63, 0.3085], ["Al", 0.4711, 0.4959, 0.4506], ["Hf", 0.3058, 0.8061, 0.6333], ["O", 0.5935, 0.2214, 0.2336], ["O", 0.4508, 0.1799, 0.4315], ["O", 0.7567, 0.0693, 0.6442], ["Hf", 0.9673, 0.3725, 0.7591], ["Hf", 0.734, 0.493, 0.3645], ["O", 0.0556, 0.9905, 0.6134], ["Al", 0.2169, 0.8642, 0.854], ["Hf", 0.2062, 0.8299, 0.5036], ["O", 0.7403, 0.7316, 0.519], ["O", 0.8209, 0.7031, 0.6188], ["H", 0.5495, 0.2043, 0.2004], ["H", 0.0546, 0.2599, 0.1996], ["H", 0.7025, 0.1644, 0.2333], ["H", 0.7324, 0.0692, 0.1958], ["H", 0.2811, 0.0841, 0.884], ["H", 0.8045, 0.3738, 0.8373], ["H", 0.9842, 0.4158, 0.8756], ["H", 0.985, 0.5447, 0.8944]]}, "definitions": "The barrier for holes is the channel's valence edge less the insulator's, and that for electrons is the insulator's conduction edge less the channel's. By our own rule, the glass's valence edge passes over one filled level for every 20 anions, which in oxides usually puts it 0.2 to 0.7 eV under the highest, and with nitrogen can put it further. Its conduction edge passes over up to as many empty levels that are spread over fewer than ten atoms.", "run_times": ["r²SCAN and HSE06 on the channel in our DFT code, 2 runs (3 to 12 atoms): 8 to 30 s each on 16 vCPUs (AMD EPYC, Intel Xeon).", "melt, quench and vibrations of the glass with PET-MAD, 6 runs (110 atoms): 1,183 to 3,055 s each on 4 vCPUs (AMD EPYC, Intel Xeon).", "r²SCAN relaxation of the glass in our DFT code, 6 runs (110 atoms): 103 to 421 s each on 16 vCPUs (AMD EPYC, Intel Xeon).", "levels of the glass in our DFT code, once with HSE06 and twice with dielectric-dependent PBE0, 6 runs (110 atoms): 289 to 497 s each on 16 vCPUs (AMD EPYC).", "melt and quench of the film with PET-MAD, 16 runs (133 atoms): 1,150 to 2,644 s each on 4 vCPUs (AMD EPYC, Intel Xeon).", "relaxation of the sheet on the film with PET-MAD and D3, 16 runs (169 atoms): 269 to 745 s each on 4 vCPUs (AMD EPYC, Intel Xeon).", "r²SCAN+rVV10 relaxation of the stack in our DFT code, 16 runs (169 atoms): 70 to 185 s each on 16 vCPUs (AMD EPYC, Intel Xeon)."]}